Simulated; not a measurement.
{"formula": "Sn2PoSe6", "space_group": "C2/m", "property": "spin–orbit splittings at the band edges", "method": {"name": "r²SCAN with spin–orbit coupling", "program": "dft", "known_error": "In our tests on 11 semiconductors with no atom heavier than tellurium, r²SCAN's split-off energies were typically 5% under the measured ones (in Carrier and Wei, arXiv:cond-mat/0403409), while its gaps are usually too narrow, and its spin splittings have had only one test against measurement (Sakano et al., arXiv:1205.3005)."}, "notes": ["The bands, and so the gap, were made self-consistent with spin–orbit coupling, with no atom moved.", "The crystal has an inversion, which with time reversal keeps every level twofold, so no band's spins are split.", "Coordinates of k are in the reciprocal axes of the conventional cell.", "The remaining notes are on the crystal's structure and ground state.", "Nearly all the compounds of Po from which the hull is built are copies of like elements' compounds, so a missing competing phase is likelier than usual.", "With spin–orbit coupling a gap in r²SCAN+rVV10 is usually too narrow, so it needn't be nearer the real one than the gap without."], "caution": "Some of these results are doubtful; see the notes after them.", "structure": {"cell": {"a": 16.764, "b": 3.894, "c": 7.8, "beta": 102.48}, "sites": [["Sn", "4i", 0.3319, 0, 0.6622], ["Po", "2a", 0, 0, 0], ["Se", "4i", 0.1666, 0, 0.5822], ["Se", "4i", 0.175, 0, 0.096], ["Se", "4i", 0.4981, 0, 0.7307]], "relaxed_in": "r²SCAN+rVV10", "starting_structure": "a guess, made by putting other elements into another crystal's structure, with its cell estimated from like compounds, by learned potentials and a fit to DFT's volumes"}, "values": {"r²SCAN_gap_without_the_coupling_eV": 0.76, "r²SCAN_gap_with_the_coupling_eV": 0.64, "valence_top_at": "near k = (0.99, 0.18, −0.5)", "conduction_bottom_at": "near k = (0.11, 0, −0.02)", "valence_spin_splitting_meV": 0, "valence_spin_splitting_coefficient_α_eV_Å": 0, "conduction_spin_splitting_meV": 0, "conduction_spin_splitting_coefficient_α_eV_Å": 0}, "ground_state": {"method": "r²SCAN+rVV10", "program": "dft", "energy_above_hull_meV_per_atom": 4, "magnetic_order": "none"}, "notes_on_the_results": {"notes": ["In so narrow a gap the coupling may have inverted the bands, which this calculation doesn't check.", "Without the coupling, neither edge is a threefold level that lies clear of the other bands, so no split-off energy is given.", "The remaining notes are on the crystal's structure and ground state.", "Spin–orbit coupling narrows the gap in r²SCAN+rVV10 little, if at all. In our tests on such compounds of Pb, Bi or Po, that gap was typically 20 to 30% narrower than HSE06's, which may itself be too wide."]}, "run_times": {"this_property": ["r²SCAN single point, 2 runs (9 atoms): 12 s (36 k-points) and 54 s (160 k-points) on 4 vCPUs (Intel Xeon).", "r²SCAN single point with band energies (9 atoms, 96 k-points, bands at 169 k-points): 10 s on 16 vCPUs (AMD EPYC).", "r²SCAN single point with band energies, 2 runs (9 atoms, 96 k-points): 31 s (bands at 35 k-points) and 48 s (bands at 39 k-points) on 4 vCPUs (Intel Xeon).", "r²SCAN+SOC single point with band energies (9 atoms, 80 k-points, with a search for the band edges over many further k-points): 3.0 min on 16 vCPUs (AMD EPYC).", "Together these used 60 vCPU-minutes."]}}